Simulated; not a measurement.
{"formula": "NiO2", "space_group": "P-3m1", "property": "lattice thermal conductivity", "of": {"temperature_K": 600}, "method": {"name": "the phonons' Boltzmann equation with three-phonon, four-phonon and isotope scattering, and wave-like tunnelling between branches, on forces from r²SCAN+U+rVV10", "program": "The DFT code, phono3py 4.13 and FourPhonon 1.3, with our own scripts for the force constants", "known_error": "In our test of r²SCAN+rVV10 near 300 K on 14 crystals of layers or chains, and none of molecules, it was typically a factor of 1.4 from the measured value, and mostly too high."}, "notes": ["The conductivity is a mean over directions, for the perfect lattice as it is at 0 K, whether or not that survives to this temperature.", "The force constants were fitted to the forces in 96 randomly displaced supercells, with Born charges found by perturbation theory with r²SCAN+U.", "Across weak bonds the value is the least sure: in three layered crystals, other random supercells moved it by 11 to 24%, and the ratio of the best direction to the worst by up to 37%.", "The strongest bonds set the cubic forces' share, which says little of a loosely held atom.", "The carriers' medians are weighted by the heat that each mode carries, and that of the free path needn't be the product of the other two. These medians follow whichever modes still carry the heat, so more scattering can raise them.", "The carriers' speed along a direction is only its part that way, and the figures that name no direction are of the mean.", "Branches are counted from the lowest at each wavevector.", "The phonons' mesh has 5,733 wavevectors, and a listed mode's share of the heat is that of all its equivalent wavevectors together. The modes nearest Γ also stand for the longer waves that the mesh misses, so their shares, and those of the lowest frequencies, depend on the mesh.", "The grains' walls are taken to scatter every phonon. The values by axis within one grain have the bulk crystal's tunnelling.", "Wavevectors q are in the reciprocal axes of the conventional cell.", "The remaining notes are on the crystal's structure and ground state.", "In a compound of low-spin Fe, Co or Ni without moments, the gap in r²SCAN+U+rVV10 can be too wide as well as too narrow."], "caution": "Some of these results are doubtful; see the notes after them.", "values": {"conductivity_W_per_m_K": 120, "conductivity_by_axis_W_per_m_K": {"a": 180, "b": 180, "c": 2.7}, "isotopically_pure_conductivity_W_per_m_K": 130, "conductivity_in_100_nm_grains_W_per_m_K": 66, "conductivity_by_axis_within_one_100_nm_grain_W_per_m_K": {"a": 99, "b": 99, "c": 1.5}, "frequency_below_which_heat_is_carried_in_100_nm_grains_cm-1": {"50%": 203, "90%": 382}, "percent_of_heat_by_the_lowest_three_branches_in_100_nm_grains": 94, "lattice_thermal_diffusivity_mm2_per_s": 31, "isochoric_heat_capacity_MJ_per_m3_K": 3.81, "heat_carriers": {"median_free_path_nm": 75, "median_speed_km_per_s": 5.3, "median_lifetime_ps": 11, "percent_of_heat_capacity_that_carries_half_the_heat": 6.9}, "heat_carriers_along_the_best_direction": {"median_speed_km_per_s": 4.5, "median_lifetime_ps": 11, "percent_of_heat_capacity_that_carries_half_the_heat": 4.2}, "heat_carriers_along_the_worst_direction": {"median_speed_km_per_s": 1.5, "median_lifetime_ps": 18, "percent_of_heat_capacity_that_carries_half_the_heat": 0.23}, "frequency_below_which_heat_is_carried_cm-1": {"50%": 184, "90%": 345}, "percent_of_heat_by_frequency_cm-1": {"0 to 50": 4, "50 to 100": 13, "100 to 150": 18, "150 to 200": 23, "200 to 250": 18, "250 to 300": 10, "300 to 350": 5, "350 to 400": 4, "400 to 450": 2, "over 450": 4}, "percent_of_heat_by_branch": {"1": 28, "2": 34, "3": 35, "4": 1, "5": 1, "6": 0, "7 to 9": 1}, "modes_that_carry_the_most_heat": [{"branch": 3, "at": "q = (1/21, 0, 0)", "equivalent_wavevectors": 6, "frequency_cm-1": 58, "speed_km_per_s": 8.8, "lifetime_ps": 65, "percent_of_heat": 1.5}, {"branch": 3, "at": "q = (1/21, 0, 1/13)", "equivalent_wavevectors": 6, "frequency_cm-1": 58, "speed_km_per_s": 8.6, "lifetime_ps": 72, "percent_of_heat": 1.4}, {"branch": 3, "at": "q = (0, 1/21, 1/13)", "equivalent_wavevectors": 6, "frequency_cm-1": 60, "speed_km_per_s": 8.6, "lifetime_ps": 49, "percent_of_heat": 0.9}, {"branch": 3, "at": "q = (1/21, 0, 2/13)", "equivalent_wavevectors": 6, "frequency_cm-1": 59, "speed_km_per_s": 8.2, "lifetime_ps": 59, "percent_of_heat": 0.8}, {"branch": 3, "at": "q = (1/21, 1/21, 1/13)", "equivalent_wavevectors": 12, "frequency_cm-1": 101, "speed_km_per_s": 8.5, "lifetime_ps": 23, "percent_of_heat": 0.7}, {"branch": 2, "at": "q = (0, 1/21, 1/13)", "equivalent_wavevectors": 6, "frequency_cm-1": 35, "speed_km_per_s": 5.3, "lifetime_ps": 93, "percent_of_heat": 0.7}, {"branch": 2, "at": "q = (1/21, 0, 0)", "equivalent_wavevectors": 6, "frequency_cm-1": 36, "speed_km_per_s": 5.5, "lifetime_ps": 74, "percent_of_heat": 0.7}, {"branch": 3, "at": "q = (1/21, 1/21, 2/13)", "equivalent_wavevectors": 12, "frequency_cm-1": 102, "speed_km_per_s": 8.4, "lifetime_ps": 21, "percent_of_heat": 0.5}], "heat_capacity_weighted_anharmonic_linewidth_percent_of_frequency": 0.47, "cubic_forces_at_classical_thermal_displacements_percent_of_harmonic": 16, "four_phonon_percent_of_heat_carrying_phonons_scattering": 7, "tunnelling_percent_of_conductivity": 0}, "structure": {"cell": {"a": 2.77, "c": 4.35}, "sites": [["Ni", "1a", 0, 0, 0], ["O", "2d", "1/3", "2/3", 0.2171]], "relaxed_in": "r²SCAN+U+rVV10 (U = 2.4 eV on Ni)", "starting_structure": "a guess, made by putting other elements into another crystal's structure, and relaxing or resizing it with learned potentials"}, "ground_state": {"method": "r²SCAN+U+rVV10", "program": "dft", "energy_above_hull_meV_per_atom": 156, "magnetic_order": "none"}, "notes_on_the_results": {"notes": ["The conductivity would be 17% higher without four-phonon scattering, and 22% lower in the relaxation-time approximation.", "Our own correction for the longest sound waves, which phono3py's mesh samples poorly, gives 3% of the conductivity.", "By the fitted force constants, the lowest optical mode at Γ is 545 cm⁻¹, moving the atoms mostly perpendicular to c, with 100% of its kinetic energy on O; and the lowest mode of the waves that double the cell, at A, is 37 cm⁻¹, moving the atoms mostly perpendicular to c, with 66% of its kinetic energy on Ni and 34% on O. Under 40 cm⁻¹ the fit can be off by tens of cm⁻¹, and can hide a weak instability.", "A separate calculation of its harmonic spectrum, by frozen waves, found no imaginary mode at its own wavevectors.", "The remaining notes are on the crystal's structure and ground state.", "The crystal's relaxation began in space group C2/m with 3 atoms in the primitive cell, and ended within 0.03 Å of the higher symmetry of space group P-3m1."]}, "run_times": {"this_property": ["Drawing of randomly displaced supercells: 1 s on 4 vCPUs (Intel Xeon).", "r²SCAN+U+rVV10 single point, 20 runs: from 7 s (30 atoms, 24 k-points) to 20 s (30 atoms, 60 k-points) on 16 vCPUs (AMD EPYC), summing to 3.6 min.", "r²SCAN+U+rVV10 single point, 80 runs: from 8 s (21 atoms, 24 k-points) to 24 s (24 atoms, 32 k-points) on 4 vCPUs (AMD EPYC), summing to 20 min.", "r²SCAN+U DFPT permittivity and Born charges with their ground state (3 atoms, 480 k-points, 3,840-point k-mesh for the field's response in a reduced basis, 7,040-point k-mesh for the sum of the electric susceptibility): 5.6 min on 4 vCPUs (AMD EPYC).", "phono3py and FourPhonon, phonon Boltzmann transport with three-phonon scattering and randomly sampled four-phonon processes, after a fit of force constants to given forces (3 atoms, 5,733 three-phonon q-points): 5.6 min on 16 vCPUs (AMD EPYC).", "Together these used 4.2 vCPU-hours."]}}